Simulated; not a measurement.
{"formula": "C2H6ClNO4S2", "space_group": "P2_1/c", "property": "electric field gradients and quadrupole couplings", "method": {"name": "r²SCAN+rVV10", "program": "dft", "known_error": "In our tests on 74 crystals, 83 quadrupole couplings of various elements lay typically 10% from the measured ones, and within 25% four times in five, though small ones can be far off."}, "notes": ["The gradients are for atoms at rest. Vzz is the tensor's principal value of largest size. A coupling is the size of eQVzz/h, for the isotope's tabulated quadrupole moment Q (Stone, IAEA, INDC(NDS)-0833, 2021). A site's number counts its element's sites in the structure's order.", "Our tests had no ²H, and no ¹⁴N in a molecule. Where water or a CH₃, NH₃ or NH₄ group turns, a measured coupling is an average, and can be far smaller.", "The remaining notes are on the crystal's structure and ground state.", "In a crystal of molecules, the gap in r²SCAN+rVV10 was typically 35 to 45% narrower than by G₀W₀ in our tests."], "structure": {"cell": {"a": 7.655, "b": 10.019, "c": 11.675, "beta": 127.56}, "sites": [["C", "4e", 0.0195, 0.124, 0.3228], ["C", "4e", 0.371, 0.0284, 0.1098], ["H", "4e", 0.0334, 0.5271, 0.2304], ["H", "4e", 0.1189, 0.6911, 0.217], ["H", "4e", 0.1227, 0.116, 0.44], ["H", "4e", 0.2222, 0.0868, 0.0381], ["H", "4e", 0.379, 0.5556, 0.5539], ["H", "4e", 0.5183, 0.0897, 0.161], ["O", "4e", 0.0471, 0.2072, 0.1219], ["O", "4e", 0.1454, 0.588, 0.6834], ["O", "4e", 0.2721, 0.1764, 0.8585], ["O", "4e", 0.45, 0.1242, 0.6613], ["N", "4e", 0.3919, 0.092, 0.3476], ["S", "4e", 0.173, 0.2037, 0.2766], ["S", "4e", 0.3628, 0.54, 0.7446], ["Cl", "4e", 0.3503, 0.6633, 0.0501]], "relaxed_in": "r²SCAN+rVV10", "starting_structure": "a measured one from the Crystallography Open Database"}, "values": {"sites": {"C1": {"Vzz_1e21_V_per_m2": 2.97, "asymmetry": 0.1}, "C2": {"Vzz_1e21_V_per_m2": 2.72, "asymmetry": 0.28}, "H1": {"Vzz_1e21_V_per_m2": 2.7, "asymmetry": 0.04, "isotope": "2H", "quadrupole_coupling_size_MHz": 0.187, "highest_NQR_line_MHz": 0.142}, "H2": {"Vzz_1e21_V_per_m2": 2.72, "asymmetry": 0.06, "isotope": "2H", "quadrupole_coupling_size_MHz": 0.188, "highest_NQR_line_MHz": 0.144}, "H3": {"Vzz_1e21_V_per_m2": 2.69, "asymmetry": 0.05, "isotope": "2H", "quadrupole_coupling_size_MHz": 0.186, "highest_NQR_line_MHz": 0.142}, "H4": {"Vzz_1e21_V_per_m2": 2.73, "asymmetry": 0.04, "isotope": "2H", "quadrupole_coupling_size_MHz": 0.189, "highest_NQR_line_MHz": 0.143}, "H5": {"Vzz_1e21_V_per_m2": 2.77, "asymmetry": 0.05, "isotope": "2H", "quadrupole_coupling_size_MHz": 0.192, "highest_NQR_line_MHz": 0.146}, "H6": {"Vzz_1e21_V_per_m2": 2.83, "asymmetry": 0.05, "isotope": "2H", "quadrupole_coupling_size_MHz": 0.196, "highest_NQR_line_MHz": 0.149}, "O1": {"Vzz_1e21_V_per_m2": 11.4, "asymmetry": 0.32, "isotope": "17O", "quadrupole_coupling_size_MHz": 7.08, "highest_NQR_line_MHz": 2.08}, "O2": {"Vzz_1e21_V_per_m2": 11.5, "asymmetry": 0.27, "isotope": "17O", "quadrupole_coupling_size_MHz": 7.15, "highest_NQR_line_MHz": 2.11}, "O3": {"Vzz_1e21_V_per_m2": 11.6, "asymmetry": 0.21, "isotope": "17O", "quadrupole_coupling_size_MHz": 7.16, "highest_NQR_line_MHz": 2.13}, "O4": {"Vzz_1e21_V_per_m2": 11.4, "asymmetry": 0.31, "isotope": "17O", "quadrupole_coupling_size_MHz": 7.07, "highest_NQR_line_MHz": 2.08}, "N": {"Vzz_1e21_V_per_m2": -13.9, "asymmetry": 0.44, "isotope": "14N", "quadrupole_coupling_size_MHz": 6.86, "highest_NQR_line_MHz": 5.9}, "S1": {"Vzz_1e21_V_per_m2": 7.82, "asymmetry": 0.3, "isotope": "33S", "quadrupole_coupling_size_MHz": 13.1, "highest_NQR_line_MHz": 6.66}, "S2": {"Vzz_1e21_V_per_m2": 7.63, "asymmetry": 0.28, "isotope": "33S", "quadrupole_coupling_size_MHz": 12.8, "highest_NQR_line_MHz": 6.48}, "Cl": {"Vzz_1e21_V_per_m2": 55.1, "asymmetry": 0.06, "Vzz_axis": "towards a neighbouring N", "isotope": "35Cl", "quadrupole_coupling_size_MHz": 109, "highest_NQR_line_MHz": 54.4}}}, "ground_state": {"method": "r²SCAN+rVV10", "program": "dft", "energy_above_hull_meV_per_atom": 374, "magnetic_order": "none"}, "notes_on_the_results": {"notes": ["Among the atoms of Cl, Vzz lies along 2 different directions.", "By Löwdin's projections, Cl's p orbital along the axis of Vzz holds 1.01 electrons, and the two across it 1.96 each on average. These counts move charge from anions to cations, so they compare only between sites with like neighbours, and to about 0.03 electron. In our tests such counts followed large changes of a gradient, but not always those of about 10%.", "The remaining notes are on the crystal's structure and ground state.", "Its volume ends 5% smaller than in the measured structure from which it began. The calculation leaves out thermal and zero-point expansion."]}, "run_times": {"this_property": ["r²SCAN+rVV10 single point with electric field gradients (64 atoms, 60 k-points): 24 s on 16 vCPUs (AMD EPYC).", "r²SCAN+rVV10 single point (64 atoms, 60 k-points): 21 s on 16 vCPUs (AMD EPYC).", "Together these used 12 vCPU-minutes."]}}